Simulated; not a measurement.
{"formula": "BePo", "space_group": "F-43m", "property": "dielectric response", "method": {"name": "r²SCAN perturbation theory, at 0 K", "program": "dft", "known_error": "In our tests against measurements, in r²SCAN, electronic permittivities of main-group and closed-shell compounds were typically 4% too high (65 crystals), and static ones under 20 were 4% off (85, mostly measured at room temperature), but no tested crystal had Po."}, "notes": ["The indices and the reflectance, at normal incidence, hold well below the gap and above the vibrations, and the polarisability is by Clausius and Mossotti's relation.", "The listed frequencies are harmonic, at Γ and transverse, with each degenerate set given once. Stability away from Γ wasn't calculated.", "The static permittivity is for a cell that keeps its shape, so it leaves out any part from a piezoelectric strain.", "The values leave out spin–orbit coupling.", "The remaining notes are on the crystal's structure and ground state.", "Nearly all the compounds of Po from which the hull is built are copies of like elements' compounds, so a missing competing phase is likelier than usual.", "Without spin–orbit coupling, the gap in r²SCAN of a compound of Pb, Bi or Po can be far wider than the real one, as it is in PbTe and Bi₂Te₃.", "With spin–orbit coupling a gap in r²SCAN is usually too narrow, so it needn't be nearer the real one than the gap without."], "caution": "Some of these results are doubtful; see the notes after them.", "values": {"static_permittivity": 9.74, "electronic_permittivity": 8.37, "ionic_permittivity": 1.36, "refractive_index": 2.89, "principal_refractive_indices": [2.894, 2.894, 2.894], "birefringence": 0.0, "reflectance_below_the_gap": 0.237, "electronic_polarisability_Å3_per_formula_unit": 8.58, "static_permittivity_tensor": [[9.74, 0, 0], [0, 9.74, 0], [0, 0, 9.74]], "electronic_permittivity_tensor": [[8.37, 0, 0], [0, 8.37, 0], [0, 0, 8.37]], "born_charges_e": [{"site": "Be", "mean": 1.48}, {"site": "Po", "mean": -1.48}], "infrared_active_frequencies_cm-1": [426], "permittivity_that_each_adds": [1.36], "other_optical_frequencies_cm-1": [], "highest_polar_longitudinal_frequency_cm-1": 459}, "structure": {"cell": {"a": 5.87}, "sites": [["Be", "4a", 0, 0, 0], ["Po", "4c", 0.25, 0.25, 0.25]], "relaxed_in": "r²SCAN", "starting_structure": "a calculated one from the Materials Cloud three-dimensional crystals database, as copied in the data set Massive Atomic Diversity"}, "ground_state": {"method": "r²SCAN", "program": "dft", "energy_above_hull_meV_per_atom": 0, "magnetic_order": "none"}, "notes_on_the_results": {"notes": ["The k-mesh may be coarse for the vibrations. It wasn't refined further, since a small error in their forces would change the static permittivity by under 4%.", "The ions' part of the static permittivity comes from the vibration at 426 cm⁻¹, whose kinetic energy is 96% Be."]}, "run_times": {"this_property": ["r²SCAN DFPT Γ-point phonons, permittivity and Born charges with their ground state (2 atoms, 7×7×7 k-mesh, 8×8×8 k-mesh for the field's response in a reduced basis, 12×12×12 k-mesh for the sum of the electric susceptibility): 32 s on 4 vCPUs (Intel Xeon 6975P-C)."]}}